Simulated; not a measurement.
{"formula": "La8RuIrPd2", "space_group": "P2/m", "property": "Bader charges", "method": {"name": "r²SCAN, with Bader's analysis of the density", "program": "our DFT code", "known_error": "In our tests on over 100 crystals, our DFT code's and VASP's mean charges of an element differed by 0.01 e in the median, and by about 0.3 e at most, in perchlorates, where our DFT code's match a calculation with all the electrons."}, "notes": ["Sites are numbered by element in the order of the structure's list, and are given only where an element's atoms differ by 0.05 e or more.", "A Bader charge is not an oxidation state: in a salt it's usually smaller, and in an alloy it also counts how the atoms share the space.", "Our own script averages the atoms' charges, and gives any maximum of the density on a bond between two like atoms of a non-metal or metalloid to those atoms.", "Electrons between the atoms, as in an electride, count as an atom's unless the density has a maximum there.", "The values leave out spin–orbit coupling."], "values": {"mean_charges_e": {"La": 1.07, "Ru": -2.16, "Ir": -2.36, "Pd": -2.01}, "charges_of_unlike_sites_e": {"La1": 1.01, "La2": 1.09, "La3": 1.08}, "mean_basin_volumes_Å3": {"La": 29.8, "Ru": 35.3, "Ir": 38.2, "Pd": 38.9}}, "structure": {"cell": {"a": 6.255, "b": 8.85, "c": 7.065, "beta": 95.27}, "sites": [["La", "2m", 0.3938, 0, 0.2404], ["La", "2n", 0.3951, 0.5, 0.2419], ["La", "4o", 0.1126, 0.2461, 0.7715], ["Ru", "1a", 0, 0, 0], ["Ir", "1b", 0, 0.5, 0], ["Pd", "2l", 0.5, 0.2504, 0.5]], "relaxed_in": "r²SCAN", "starting_structure": "a calculated one from the Alexandria database"}, "ground_state": {"method": "r²SCAN", "program": "our DFT code", "energy_above_hull_meV_per_atom": 65, "magnetic_order": "none"}, "run_times": {"this_property": ["Our DFT code, r²SCAN single point with Bader charges (12 atoms, 224 k-points): 45 s on 16 vCPUs (Intel Xeon)."]}}